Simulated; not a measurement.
{"formula": "CrRh5Ir2", "space_group": "I4/mmm", "property": "magnetic ground state among collinear orders", "method": {"name": "r²SCAN", "program": "dft", "known_error": "On metals of V to Ni other than oxides and halides in our tests, it told rightly whether a magnet has a net moment or is an antiferromagnet in 82 of 96, made strong magnets' net moments 14% too large on average, and gave moments to 13 of 22 that have no magnetic order. Its competing phases and elements may have used any of our builds. Put on one zero, their energies agreed within 0.13 meV per atom in nine of ten, but about one magnetic run in fifty ended in another state."}, "notes": ["The moments are spins alone, and a site's is that within a sphere whose radius is about 0.4 of its atom's shortest bond.", "A label such as Rh1 counts that element's sites, in the structure's order.", "The values with spin–orbit coupling rest on a further run, with no atom moved and the spins started along c. All the others leave it out.", "The polarisation is averaged over about 0.1 eV.", "Moments that are too large can reverse the polarisation's sign, as they do in iron.", "r²SCAN puts the magnetic metals Cr, Fe and Co too low in energy beside many of their compounds, so one that has been made can seem unstable, most of all where that element is among its competing phases.", "In our tests r²SCAN made most magnetic metals' net moments too large, a few by over half. A weak moment can be several times too large, and even a large one may not be real."], "caution": "Some of these results are doubtful; see the notes after them.", "structure": {"cell": {"a": 3.797, "c": 15.289}, "sites": [["Cr", "2a", 0, 0, 0], ["Rh", "2b", 0, 0, 0.5], ["Rh", "8g", 0, 0.5, 0.1247], ["Ir", "4e", 0, 0, 0.2519]], "relaxed_in": "r²SCAN", "starting_structure": "a calculated one from the Alexandria database"}, "values": {"magnetic_order": "ferromagnetic", "kind_of_order_is_decided_in_this_method": false, "net_moment_μB_per_formula_unit": 1.6, "magnetisation_T": 0.17, "site_moments_μB": {"Cr": 2.67, "Rh1": -0.26, "Rh2": -0.18, "Ir": -0.12}, "spin_polarisation_at_fermi_level_percent": 15, "with_spin_orbit": {"sizes_of_spin_moments_μB": {"Cr": 2.67, "Rh": 0.2}, "net_spin_moment_μB_per_formula_unit": 1.59}, "without_it_on_the_same_k_points": {"sizes_of_spin_moments_μB": {"Cr": 2.68, "Rh": 0.2}, "net_spin_moment_μB_per_formula_unit": 1.58}, "list_of_orders": [{"order": "spins opposed in none of the Cr–Cr pairs at 3.80 Å and all at 8.10 Å", "energy_meV_per_magnetic_atom": -8.6}, {"order": "parallel spins", "energy_meV_per_magnetic_atom": 0}, {"order": "spins opposed in all of the Cr–Cr pairs at 3.80 Å and half at 8.10 Å", "energy_meV_per_magnetic_atom": 6.9}, {"order": "spins opposed in half of the Cr–Cr pairs at 3.80 Å and half at 8.10 Å", "energy_meV_per_magnetic_atom": 144}]}, "ground_state": {"method": "r²SCAN", "program": "dft", "energy_above_hull_meV_per_atom": 33}, "notes_on_the_results": {"notes": ["By their coarse meshes of k-points, the list's energies can be several meV off.", "The magnetic order is undecided, since the lowest states are too close to rank with confidence. One of them has opposed spins and no net moment, and the values are for another. The opposed moments on Rh are too small to count in the order's name, and over 0.5 μB they would make it ferrimagnetic.", "This is the lowest state found from five collinear starts. The list's distances and energies, per Cr, are from rougher runs with fewer k-points, on the structure relaxed from parallel spins. With the two compared states relaxed and with the full k-points, the best other state lies 0.1 meV per Cr higher. The list leaves out the state without moments, which lies at +628."]}}